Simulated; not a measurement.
{"formula": "CsIn5S8", "space_group": "C2/m", "property": "phonon spectrum", "method": {"name": "harmonic phonons by finite displacements in r²SCAN", "program": "The DFT code for the forces and phonopy 4.13 for the interpolation, with our own scripts for the force constants and sums", "known_error": "In our tests of r²SCAN on insulators without moments, the highest optical frequency at Γ, without any longitudinal shift, was typically 1.3% from the measured one (91 crystals) and the entropy at 298 K 1.2% (62), with nine in ten within about 6 and 4%, but one soft polar mode was 30% too low."}, "notes": ["The force constants are from frozen waves at 6 distinct wavevectors, on a superlattice that is at least 7 Å across.", "The LO–TO splitting is from Born charges and ε∞ found by perturbation theory with r²SCAN.", "The optical frequencies at Γ are without the shift of the longitudinal modes.", "The sums over the modes are given whether or not the crystal survives to each temperature, and leave out anharmonicity and thermal expansion.", "An instability between the calculated wavevectors could be missed, as could a weak one to a uniform strain.", "The Debye temperature is that of a Debye spectrum with the same mean frequency, and can lie far from the usual one, which rests on the sound waves.", "The dispersion's lines are in the reciprocal axes of the conventional cell, and run from Γ up to the wave that doubles the primitive cell. A point with * is interpolated, which is least sure for the lowest branches, and can make a real mode imaginary. At ζ = 0 the longitudinal modes have their shift for that direction. On a superlattice under 10 Å across, a low mode with * can be off by half or more, as one was in our test of HfVGe.", "Wavevectors q are in the reciprocal axes of the conventional cell.", "The remaining notes are on the crystal's structure and ground state.", "The gap in r²SCAN is typically 20 to 30% too narrow, by our tests."], "caution": "Some of these results are doubtful; see the notes after them.", "structure": {"cell": {"a": 19.189, "b": 3.889, "c": 9.392, "beta": 102.54}, "sites": [["Cs", "2a", 0, 0, 0], ["In", "2d", 0, 0.5, 0.5], ["In", "4i", 0.151, 0, 0.4343], ["In", "4i", 0.2097, 0, 0.84], ["S", "4i", 0.0819, 0, 0.6376], ["S", "4i", 0.2642, 0, 0.3472], ["S", "4i", 0.3331, 0, 0.0174], ["S", "4i", 0.4215, 0, 0.6942]], "relaxed_in": "r²SCAN", "starting_structure": "a calculated one from the Materials Project"}, "values": {"has_imaginary_modes": null, "highest_frequency_cm-1": 348, "optical_frequencies_at_gamma_cm-1": [29, 32, 40, 46, 50, 53, 67, 73, 74, 76, 84, 105, 107, 131, 133, 139, 155, 174, 184, 196, 199, 199, 207, 218, 224, 232, 233, 253, 254, 262, 265, 273, 284, 289, 294, 294, 307, 335, 341], "highest_longitudinal_frequency_at_gamma_cm-1": 348, "frequencies_at_zone_boundary_cm-1": {"q = (1, 0, 0)": [11, 23, 25, 36, 38, 49, 50, 54, 60, 76, 76, 77, 80, 81, 90, 100, 116, 138, 143, 159, 177, 189, 195, 203, 205, 215, 216, 233, 234, 242, 260, 261, 266, 271, 276, 287, 292, 298, 299, 304, 341, 343], "q = (1, 0, 1/2)": [21, 33, 33, 36, 38, 42, 50, 53, 68, 71, 72, 76, 80, 91, 92, 95, 107, 130, 154, 171, 177, 181, 197, 200, 216, 218, 219, 230, 231, 233, 254, 260, 261, 266, 287, 288, 291, 295, 303, 303, 340, 342], "q = (1/2, 1/2, 0)": [22, 43, 48, 58, 61, 62, 62, 76, 78, 88, 95, 102, 102, 108, 115, 130, 133, 149, 151, 157, 175, 202, 203, 221, 223, 229, 238, 241, 244, 251, 259, 263, 263, 275, 281, 287, 288, 290, 312, 315, 325, 325], "q = (0, 0, 1/2)": [24, 26, 28, 29, 31, 35, 50, 52, 54, 63, 68, 78, 80, 87, 93, 98, 124, 134, 148, 177, 177, 181, 194, 207, 209, 210, 214, 232, 234, 237, 251, 261, 266, 269, 277, 281, 293, 294, 304, 307, 341, 341], "q = (1/2, 1/2, 1/2)": [24, 40, 44, 57, 60, 63, 63, 72, 83, 87, 88, 97, 99, 114, 121, 129, 137, 138, 141, 155, 179, 203, 205, 220, 224, 234, 235, 248, 249, 251, 256, 263, 263, 273, 280, 283, 289, 292, 313, 314, 325, 325]}, "dispersion_cm-1": {"(ζ, 0, 0)": {"ζ = 0": [0, 0, 0, 29, 36, 40, 46, 50, 53, 67, 73, 74, 76, 84, 105, 108, 133, 136, 139, 155, 174, 184, 196, 199, 199, 218, 220, 232, 233, 252, 253, 262, 265, 269, 283, 286, 289, 294, 303, 307, 341, 342], "ζ = 1/2*": [5, 16, 26, 33, 39, 44, 46, 50, 57, 64, 75, 76, 77, 82, 103, 105, 122, 137, 142, 157, 175, 187, 196, 198, 203, 217, 219, 233, 233, 247, 256, 262, 265, 271, 280, 287, 290, 295, 303, 305, 341, 343], "ζ = 1": [11, 23, 25, 36, 38, 49, 50, 54, 60, 76, 76, 77, 80, 81, 90, 100, 116, 138, 143, 159, 177, 189, 195, 203, 205, 215, 216, 233, 234, 242, 260, 261, 266, 271, 276, 287, 292, 298, 299, 304, 341, 343]}, "(0, ζ, 0)": {"ζ = 0": [0, 0, 0, 32, 34, 40, 46, 50, 53, 67, 73, 76, 79, 83, 107, 131, 132, 133, 139, 155, 174, 184, 196, 199, 207, 213, 224, 232, 233, 251, 253, 254, 262, 273, 284, 289, 294, 294, 307, 307, 335, 341], "ζ = 1/2*": [22, 43, 47, 58, 61, 62, 63, 77, 78, 88, 95, 99, 105, 108, 116, 128, 136, 149, 151, 157, 183, 184, 214, 220, 226, 228, 234, 241, 246, 250, 257, 264, 265, 274, 283, 286, 289, 289, 312, 315, 325, 326], "ζ = 1": [11, 23, 25, 36, 38, 49, 50, 54, 60, 76, 76, 77, 80, 81, 90, 100, 116, 138, 143, 159, 177, 189, 195, 203, 205, 215, 216, 233, 234, 242, 260, 261, 266, 271, 276, 287, 292, 298, 299, 304, 341, 343]}, "(0, 0, ζ)": {"ζ = 0": [0, 0, 0, 29, 33, 40, 46, 50, 53, 67, 73, 74, 76, 84, 105, 108, 133, 139, 150, 168, 174, 184, 196, 199, 199, 213, 218, 232, 233, 248, 253, 262, 263, 265, 274, 287, 289, 294, 303, 307, 341, 341], "ζ = 1/4*": [15, 16, 29, 30, 33, 37, 42, 51, 54, 66, 69, 77, 78, 82, 101, 106, 129, 134, 149, 172, 176, 183, 195, 200, 204, 213, 217, 232, 232, 244, 249, 261, 265, 268, 275, 284, 291, 294, 304, 307, 341, 341], "ζ = 1/2": [24, 26, 28, 29, 31, 35, 50, 52, 54, 63, 68, 78, 80, 87, 93, 98, 124, 134, 148, 177, 177, 181, 194, 207, 209, 210, 214, 232, 234, 237, 251, 261, 266, 269, 277, 281, 293, 294, 304, 307, 341, 341]}}, "density_of_states": {"bin_width_cm-1": 20, "percent_of_modes": [1, 6, 8, 10, 7, 5, 6, 5, 2, 4, 5, 9, 8, 6, 10, 4, 4, 1]}, "mean_frequency_cm-1": 175, "mean_frequency_by_element_cm-1": {"Cs": 53, "In": 113, "S": 229}, "debye_temperature_of_the_mean_frequency_K": 336, "widest_gap_cm-1": 10, "branch_groups": [{"branches": 40, "range_cm-1": [0, 315], "kinetic_energy_percent": {"S": 56, "In": 37}}, {"branches": 2, "range_cm-1": [325, 348], "kinetic_energy_percent": {"S": 88, "In": 12}}], "zero_point_energy_meV_per_atom": 32.5, "vibrational_free_energy_meV_per_atom": {"50 K": 31, "100 K": 26, "200 K": 5, "298 K": -27, "600 K": -166, "1000 K": -411}, "vibrational_entropy_J_per_K_mol_atoms": {"50 K": 5.7, "100 K": 13.7, "200 K": 26.5, "298 K": 35.4, "600 K": 52.2, "1000 K": 64.8}, "isochoric_heat_capacity_J_per_K_mol_atoms": {"50 K": 8.1, "100 K": 15.1, "200 K": 21.3, "298 K": 23.2, "600 K": 24.5, "1000 K": 24.8}, "isochoric_specific_heat_at_298_K_J_per_g_K": 0.337, "mean_on_site_force_constant_N_per_m": {"Cs": 26, "In": 124, "S": 109}, "rms_displacement_along_one_axis_at_298_K_Å": null, "rms_displacement_along_one_axis_at_0_K_Å": null, "rms_displacement_by_axis_at_298_K_Å": null}, "ground_state": {"method": "r²SCAN", "program": "dft", "energy_above_hull_meV_per_atom": 1, "magnetic_order": "none"}, "notes_on_the_results": {"notes": ["The zone's boundary is listed only where a wave doubles the cell. The softest mode there has 69% of its kinetic energy on In, 16% on Cs and 15% on S, and moves the atoms mostly along b. In moves furthest.", "A mode at Γ or on the zone's boundary is too soft, beside the calculation's noise, to be sure of its frequency or that it's real, so the displacements are unsettled and may be far off, and the sums at 50 to 200 K are less sure than the rest."]}, "run_times": {"this_property": ["r²SCAN single point (14 atoms, 80 k-points): 27 s on 4 vCPUs (AMD EPYC).", "r²SCAN single point, 121 runs: from 7 s (14 atoms, 80 k-points) to 29 s (28 atoms, 40 k-points) on 16 vCPUs (AMD EPYC), summing to 38 min.", "r²SCAN DFPT permittivity and Born charges with their ground state (14 atoms, 60 k-points, further k-points of its own for the field's response): 26 s on 16 vCPUs (AMD EPYC).", "phonopy, phonon spectrum and thermal properties from given force constants (14 atoms): 5 s on 4 vCPUs (AMD EPYC).", "phonopy, phonon density of states from given force constants (14 atoms): 3 s on 4 vCPUs (AMD EPYC).", "phonopy, phonon dispersion from given force constants (14 atoms): 2 s on 4 vCPUs (AMD EPYC).", "Together these used 10 vCPU-hours."]}}